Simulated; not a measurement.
{"formula": "Y2Ru2Ge2C", "space_group": "C2/m", "property": "Mössbauer parameters", "of": {"nucleus": "99Ru"}, "method": {"name": "r²SCAN", "program": "dft", "known_error": "In our tests its isomer shifts missed 11 measured ones by 0.06 mm/s on average, of a range of 1.9."}, "notes": ["The parameters are for atoms at rest. Velocities are for the γ ray of 89.4 keV. The coupling is eQVzz, for the excited level's tabulated quadrupole moment Q of +231 mb (Stone, IAEA, INDC(NDS)-0833, 2021).", "The isomer shift is against Ru metal, from the density at the nucleus by a straight line that is fitted to the measured shifts of 11 sites. Four of those are complex ions, which we calculated in salts of our own choice. We haven't compared this nucleus's calculated couplings with measured ones."], "values": {"sites": {"Ru": {"isomer_shift_mm_per_s": -0.18, "quadrupole_coupling_mm_per_s": 0.18, "Vzz_1e21_V_per_m2": 2.31, "asymmetry": 0.43, "Vzz_axis": "at 90° to its shortest bond (to C)"}}}, "structure": {"cell": {"a": 10.987, "b": 4.085, "c": 6.907, "beta": 127.93}, "sites": [["Y", "4i", 0.4389, 0, 0.7067], ["Ru", "4i", 0.1994, 0, 0.0944], ["Ge", "4i", 0.1568, 0, 0.6956], ["C", "2a", 0, 0, 0]], "relaxed_in": "r²SCAN", "starting_structure": "a calculated one from the Alexandria database"}, "ground_state": {"method": "r²SCAN", "program": "dft", "energy_above_hull_meV_per_atom": 0, "magnetic_order": "none"}, "notes_on_the_results": {"notes": ["By Löwdin's projections, Ru's d orbitals hold 7.31 electrons, and dxy + dx²−y² − (dxz + dyz)/2 − dz² is −0.13, with z along the axis of Vzz. These counts move charge from anions to cations, so they compare only between sites with like neighbours, and to about 0.03 electron. A positive imbalance makes Vzz more positive, but uneven p orbitals, which aren't counted, often outweigh it."]}, "run_times": {"this_property": ["r²SCAN single point with electric field gradients, 2 runs (7 atoms): 15 s (1,728 k-points) and 28 s (3,200 k-points) on 16 vCPUs (AMD EPYC).", "r²SCAN single point (7 atoms, 720 k-points): 30 s on 4 vCPUs (AMD EPYC).", "Together these used 13 vCPU-minutes."]}}